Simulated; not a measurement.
{"formula": "PbCrO3", "space_group": "Pm-3m", "property": "optical response and colour of a metal", "method": {"name": "r²SCAN+U (U = 1 eV on Cr)", "program": "dft", "known_error": "In our tests on 21 metals, its reflectance near 633 nm missed the measured one by 4 percentage points in the median, but by 19 to 28 in copper, TiN and AuAl₂, and in an earlier test by 38 in VN."}, "notes": ["The spectrum is that of independent particles, without local fields or spin–orbit coupling. The free electrons' damping isn't calculated, but taken as 0.1 eV. The transitions between bands are smeared by 0.1 eV, and their lifetimes, which would smooth peaks and dips, are left out.", "A reflectance is a flat surface's at normal incidence, and the colour is that of its mirror reflection in daylight. They and ε are means over polarisations. The film is free-standing and has that mean ε, and the sunlight is AM1.5G. The sphere is far smaller than the wavelength, and a value for a range is a mean over photon energy. The dip is the lowest clear local minimum from 390 to 750 nm, and its place is only rough.", "These are the figures of the magnetic order that is given, and can change much with that order. The plasma energy and colour can be far off if the moments are false.", "The lowest plasmon is taken as the first energy at which ε₁ rises through zero with an ε₂ under 2, or under 5 if that zero is sharp. The strongest peak of energy loss can lie far higher.", "The remaining notes are on the crystal's structure and ground state.", "r²SCAN+U can choose the wrong magnetic order, or give one to a crystal that really has none."], "caution": "The crystal's structure or ground state is in some doubt; see the notes after the results.", "structure": {"cell": {"a": 3.854}, "sites": [["Pb", "1a", 0, 0, 0], ["Cr", "1b", 0.5, 0.5, 0.5], ["O", "3c", 0, 0.5, 0.5]], "relaxed_in": "r²SCAN+U (U = 1 eV on Cr)", "starting_structure": "a calculated one from the Materials Project"}, "values": {"unscreened_plasma_energy_of_free_electrons_eV": 2.65, "lowest_plasmon_eV": 1.39, "interband_onset_eV": null, "width_of_clear_window_above_plasmon_eV": 0.0, "reflectance_percent": {"450 nm": 24, "550 nm": 16, "633 nm": 12, "650 nm": 11}, "permittivity_at_633_nm": {"ε1": 3.6, "ε2": 1.5}, "dip_in_reflectance": {"wavelength_nm": 390, "reflectance_percent": 20}, "interband_ε2": {"0.5 eV": 24, "0.75 eV": 17, "1 eV": 6.1, "1.25 eV": 1.9, "1.5 eV": 1.7, "2 eV": 1.3, "3 eV": 4.1, "5 eV": 10}, "colour_CIELAB": {"L*": 46, "a*": 0, "b*": -15, "C*": 15}, "sunlight_absorbed_by_an_opaque_piece_percent": 69, "daylight_through_a_10_nm_film_percent": 82, "absorption_of_a_small_sphere_in_water_um2_per_um3": {"400 to 700 nm": 6.3, "700 to 1350 nm": 19}, "mean_interband_ε2_from_800_to_2500_nm": 9.4}, "ground_state": {"method": "r²SCAN+U", "program": "dft", "energy_above_hull_meV_per_atom": 137, "magnetic_order": "ferromagnetic"}, "notes_on_the_results": {"notes": ["With the transitions between bands, the lowest plasmon lies at 1.39 eV, where the mean ε₁ rises through zero and ε₂, with the free electrons' part, is 1.9.", "Up to 8 eV, the mean ε₂ of the transitions between bands has local peaks of 2.5 at 1.7 eV, 4.4 at 3.0 eV and 10 at 4.9 eV. It is already over 1 at 0.3 eV, the lowest energy that is looked at, so no onset is given. It is over 1 at the plasmon, so no clear window, in which it would stay under 1, opens there.", "Between 0.5 and 5 eV, a small sphere of it in water absorbs with its most prominent peak at 1.22 eV, where its cross-section for each volume is 52 μm² per μm³ and ε is −3.1 + 2.5i. The sphere's plasmon needs ε₁ near −3.5 and a small ε₂.", "The remaining notes are on the crystal's structure and ground state.", "The Cr ions lie on a symmetry axis and, by a rough count from the net moment, may have their d level partly filled. Uniform strains that split it led to no clearly lower state, but no run started from a Jahn–Teller distortion that alternates from ion to ion. So r²SCAN+U could have missed a gap that needs such a distortion, or an order of the orbitals or charges.", "The crystal comes out as a metal with its U, which suits insulators: a U favours moments, and an order of charges or orbitals that would open a gap can be missed."]}, "run_times": {"this_property": ["r²SCAN+U single point with independent-particle optics (5 atoms, 2,048 k-points, 25 empty bands, spin-polarised): 2.8 min on 4 vCPUs (AMD EPYC)."]}}